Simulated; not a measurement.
{"formula": "MnAs4S7", "space_group": "C2/m", "property": "band gap", "method": {"name": "HSE06, without phonons or spin–orbit coupling", "program": "dft", "known_error": "In our tests on eight chalcogenides of divalent manganese, HSE06 missed the measured gap by 0.3 eV on average, and was about 1 eV too narrow in the one oxide."}, "notes": ["Whether the gap is direct is judged in the zone of the magnetic cell, which is twice as large as the crystal's primitive cell and folds its bands.", "The remaining notes are on the crystal's structure and ground state.", "r²SCAN+rVV10 can choose the wrong magnetic order, or give one to a crystal that really has none."], "structure": {"cell": {"a": 12.317, "b": 3.622, "c": 11.679, "beta": 106.3}, "sites": [["Mn", "2a", 0, 0, 0], ["As", "4i", 0.1268, 0, 0.4483], ["As", "4i", 0.337, 0, 0.1481], ["S", "2d", 0, 0.5, 0.5], ["S", "4i", 0.0285, 0, 0.7968], ["S", "4i", 0.2638, 0, 0.6305], ["S", "4i", 0.348, 0, 0.9562]], "relaxed_in": "r²SCAN+rVV10", "starting_structure": "a guess, made by putting other elements into another crystal's structure, and relaxing or resizing it with learned potentials"}, "values": {"band_gap_eV": 1.11, "gap_type": "direct", "least_direct_gap_eV": 1.11}, "ground_state": {"method": "r²SCAN+rVV10", "program": "dft", "energy_above_hull_meV_per_atom": 66, "band_gap_eV": 0.66, "magnetic_order": "antiferromagnetic"}, "run_times": {"this_property": ["HSE06 single point with band energies (24 atoms, 20 k-points, bands at 8 k-points, spin-polarised): 73 s on 16 vCPUs (AMD EPYC).", "PBEsol+U single point (24 atoms, 10 k-points, spin-polarised): 18 s on 4 vCPUs (AMD EPYC).", "HSE06 single point (24 atoms, 20 k-points, spin-polarised): 27 s on 16 vCPUs (AMD EPYC).", "Together these used 28 vCPU-minutes."]}}